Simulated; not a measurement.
{"formula": "Rh2S3", "space_group": "Pbcn", "property": "the paramagnet's gap, local moments and mass enhancement, from its d electrons' repulsion", "method": {"name": "DFT+DMFT, starting from the crystal as relaxed in r²SCAN", "program": "w2dynamics 1.1.5; Quantum ESPRESSO 7.5; TRIQS 4.0.2", "settings": {"double_counting": "fixed", "bands": "pbesol", "kelvin": 600, "anion_u": true}, "run_in": "PBEsol+DMFT at 600 K with a fixed double counting", "by_quantity": ["band gap: PBEsol+DMFT at 600 K with a fixed double counting, paramagnetic"], "in_general": "Dynamical mean-field theory solves open d shells' density–density repulsion by quantum Monte Carlo, without magnetic order, spin–orbit coupling or correlations between atoms. It starts from DFT, with a fixed U lowering anions' p levels. U is from linear response (±0.5 eV), and J 70% of the atom's. Gaps are mostly within 1 eV of measurement (Fe₂O₃'s is nearly doubled), γ within about threefold. Some Mott insulators stay metallic. This calculation starts from PBEsol's bands. In our tests its gaps on r²SCAN's and PBEsol's bands differed by up to about 0.8 eV, either way. On r²SCAN's its γ was lower in 9 of 10 metals, typically by 15%, and so further below measurement in 8. On r²SCAN's bands over a third of the high-spin oxides of Mn, Fe and Co didn't settle, and so got no values. On PBEsol's, the fluoride MnF₂'s gap is 2 to 4 eV too narrow. Quantum ESPRESSO gives the bands and U. TRIQS gives the orbitals and lattice sums, and w2dynamics the Monte Carlo, which TRIQS repeats. Our own scripts run the loop, fit the self-energy, and derive gaps, masses and γ.", "caveats": ["A broad band may give none, though it holds many states. The gap is found from a self-energy that is continued from imaginary frequencies, so gaps that differ by under about 0.4 eV may differ only by noise.", "Hund's coupling, the double counting and the use of a U on anions were chosen here to suit measured gaps, masses and heat capacities, perhaps including this crystal's."]}, "notes": ["DFT+DMFT of the paramagnet at 600 K, by w2dynamics and TRIQS on Quantum ESPRESSO's PBEsol bands without spin. The p levels are lowered by a fixed U, from linear response in other compounds: 3 eV on S. The d shells have U from linear response and J at 70% of the free atom's: 5.0 and 0.67 eV for Rh. The double counting is fixed at the bands' own d counts, which holds the shells near those, in place of the density's feedback."], "values": {"paramagnet's_state_by_DMFT_(insulator_semimetal_bad_metal_damped_metal_or_Fermi_liquid)": "insulator", "paramagnet's_gap_by_DMFT_in_eV": 0.4, "magnetic_ions'_share_of_the_states_at_the_poorer_edge_of_the_gap_by_DMFT_taken_as_0_if_there_is_no_gap_or_a_wide_band_sets_it_in_%": 0, "mass_enhancement_by_DMFT": null, "electronic_heat_capacity_coefficient_γ_by_DMFT_per_formula_unit_in_mJ/(mol_K²)": null, "paramagnet's_largest_lasting_local_moment_along_one_axis_by_DMFT_in_μB": 0, "largest_instantaneous_local_moment_along_one_axis_by_DMFT_in_μB": 1.21}, "structure": {"cell": {"a": 8.513, "b": 6.005, "c": 6.163}, "sites": [["Rh", "8d", 0.1064, 0.2487, 0.0327], ["S", "4c", 0, 0.548, 0.25], ["S", "8d", 0.1515, 0.1092, 0.3935]], "relaxed_in": "r²SCAN", "starting_structure": "a measured one from the Crystallography Open Database"}, "notes_on_the_results": {"notes": ["The paramagnet is an insulator, with a gap of 0.4 eV, where the bands have a gap of 0.4 eV. In their nearest 0.5 eV, the main bodies of states are 41% Rh d on the filled side and 61% Rh d on the empty one. They begin 0.3 eV further apart than the gap's edges, so the few states that set it may be of another kind.", "Rh's d shell holds 8.01 electrons with its share of the bonds (7.99 in the bands), and that number fluctuates by ±0.84. Electrons in each orbital, lowest level first: t₂g 1.90; t₂g 1.92; t₂g 1.93; eg 1.11; eg 1.15.", "Rh's moment is 1.21 μB at any instant, as a root mean square along one axis, and 0.00 μB of that lasts rather than being screened. Its d states peak at about −2.2 and +1.0 eV from the middle of the gap. Peaks that lie over 1 eV away are rough, and may merge. A broad band may give none, though it holds many states. The gap is found from a self-energy that is continued from imaginary frequencies, so gaps that differ by under about 0.4 eV may differ only by noise."], "on_the_method": {"caveats": ["In their nearest 0.5 eV, the main bodies of states are 41% Rh d on the filled side and 61% Rh d on the empty one. They begin 0.3 eV further apart than the gap's edges, so the few states that set it may be of another kind."]}}, "run_times": {"this_calculation": ["Quantum ESPRESSO, DFPT@PBEsol linear-response Hubbard U with its ground state (20 atoms, 1 perturbed atom, coarse k- and q-meshes): 4.6 min on 16 vCPUs (AMD EPYC)."]}}